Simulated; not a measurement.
{"formula": "CsNaTe", "space_group": "P4/nmm", "property": "point defect", "of": {"defect": "Fe on Na's site"}, "method": {"name": "r²SCAN+rVV10 supercell at one k-point, searched from several starting structures in PBEsol, corrected for its size, and set against HSE06's band edges", "program": "VASP 6.6.1, with our DFT code for the band edges and the permittivity, and pydefect 0.10.1 for the correction", "known_error": "Twenty-nine levels of Ti to Cu, nearly all in tetrahedral semiconductors, were 0.2 eV from measured ones on average, but both in gaps of over 3.5 eV were 0.8 too high; formation energies were 0.5 eV off for Schottky and Frenkel pairs, nearly all in halides, and a like calculation of neutral oxygen vacancies was 0.8 eV off."}, "notes": ["Charges from +3 to −1 were calculated, in a supercell of 48 atoms whose images lie 13.6 Å apart. There, at one mean-value k-point, away from Γ, VASP relaxed 26 defect structures with PBEsol, and then, with r²SCAN+rVV10, the best at each charge that the defect held. A relaxation stops, often at its first step in the second functional, once it is predicted to gain under 4 meV more in the first or 8 meV in the second, and that gain is counted. One that runs out of steps may have up to 50 meV left. The size correction (after Kumagai and Oba) uses a static permittivity of 7.3 to 7.6 by axis.", "Where Fe has a partly filled d or f shell, its levels are less sure, since r²SCAN misplaces such a shell.", "The remaining notes are on the crystal's structure and ground state.", "The gap in r²SCAN+rVV10 is typically 20 to 30% too narrow, by our tests.", "With spin–orbit coupling a gap in r²SCAN+rVV10 is usually too narrow, so it needn't be nearer the real one than the gap without."], "caution": "Some of these results are doubtful; see the notes after them.", "structure": {"origin_choice": 2, "cell": {"a": 5.278, "c": 8.508}, "sites": [["Cs", "2c", 0.25, 0.25, 0.3449], ["Na", "2a", 0.75, 0.25, 0], ["Te", "2c", 0.25, 0.25, 0.7998]], "relaxed_in": "r²SCAN+rVV10", "starting_structure": "a calculated one from the Materials Project"}, "values": {"host_band_gap_eV": 2.9, "stable_charges": [2, 1, 0], "transition_levels": [{"charges": "+2/+1", "above_valence_band_eV": 0.41, "below_conduction_band_eV": 2.49}, {"charges": "+1/0", "above_valence_band_eV": 1.92, "below_conduction_band_eV": 0.97}], "formation_energy_with_fermi_level_at_valence_band_top_eV": {"+2": -0.61, "+1": -0.2, "0": 1.72}, "formation_energy_with_fermi_level_in_mid_gap_eV": 1.24, "growth_for_these_energies": {"favours_the_defect": "most", "chemical_potentials_from_elements_at_0_K_eV": {"Fe": 0.0, "Na": -1.48}, "in_equilibrium_with": ["elemental Fe", "solid Cs₅Te₃ from the Materials Project", "solid Cs₇Fe₄Te₈ from our own calculations"]}, "unpaired_electrons": {"+2": 5, "+1": 4, "0": 3}, "capture_of_a_carrier": {"charge_before": 0, "captures": "hole", "zero_phonon_line_eV": 1.92, "relaxation_energy_eV": 0.34, "mean_phonon_energy_meV": 15, "huang_rhys_factor": 22.3, "classical_barrier_to_nonradiative_capture_eV": 1.86, "emission_peak_if_radiative_eV": 1.58, "emission_width_at_300_K_eV": 0.32}}, "ground_state": {"method": "r²SCAN+rVV10", "program": "our DFT code", "energy_above_hull_meV_per_atom": 0, "magnetic_order": "none"}, "notes_on_the_results": {"notes": ["Aligned by the mean electrostatic potential, HSE06's valence-band top lies 0.28 eV below r²SCAN+rVV10's, and its conduction-band bottom 0.02 eV above r²SCAN+rVV10's, whose gap is 2.59 eV with the supercell's settings. These values leave out spin–orbit coupling, which narrows the ground state's gap by 0.25 eV. Unless it is said below, a deep level stays put while those edges move, so its depth changes by that edge's shift.", "At a charge of +1, with four unpaired electrons and 96% of the atoms' spin on one Fe, it has 4 Te at 2.78 Å and 4 Na at 3.81 Å, where Na had 4 Te at 3.14 Å and 4 Na at 3.73 Å. At a charge of 0, with three unpaired electrons and 99% of the atoms' spin on one Fe, it has 4 Te at 2.88 Å and 4 Na at 3.75 Å, where Na had 4 Te at 3.14 Å and 4 Na at 3.73 Å. At a charge of +2, with five unpaired electrons and 87% of the atoms' spin on one Fe, it has 4 Te at 2.68 Å and 4 Na at 3.83 Å, where Na had 4 Te at 3.14 Å and 4 Na at 3.73 Å.", "At a charge of 0 the defect can capture a hole from the valence-band top, which frees 1.92 eV. The atoms then move, by 3.6 amu^½ Å in mass-weighted distance, and give 0.34 eV to phonons, so the emission peaks at 1.58 eV. Of that relaxation, 0.17 eV is the correction for the cell's size, mostly for the ions' polarisation beyond it. The motion and its forces are only those within the cell. By the forces that set off that motion, the phonons' mean energy is 15 meV, and so the Huang–Rhys factor is 22. That makes the band 0.17 eV wide at half its height in the cold, and 0.32 eV at 300 K. The two states' parabolas cross 1.9 eV up, which is the classical barrier to capture without light. Any error in HSE06's gap passes into these energies. Stiff modes rule the phonons' mean energy, so the Huang–Rhys factor is a lower bound. This isn't the light of a transition within Fe's own d or f shells, which wasn't calculated. In our tests in GaN, this method's emission peaks were 0.15 to 0.9 eV too low.", "With the Fermi level less than 0.30 eV above the valence-band top its energy is below zero, so it would form until it had pushed the Fermi level back.", "Only the nearest neighbours are listed, so longer bonds may be left out. HSE06 often makes so wide a gap too narrow, by a few tenths of an eV or, in the widest, by over 2 eV, so levels may lie further from one edge or both than is given, and one just inside the true gap may be missed. The edges' error also passes into the formation energies of charged states, and of those with a shallow or localised carrier.", "The remaining notes are on the crystal's structure and ground state.", "Learned potentials relaxed some other structures of this formula and put them higher, and DFT didn't calculate them, so one may still be lower."]}, "run_times": {"this_property": ["Our DFT code, r²SCAN single point, 2 runs (6 atoms): 7 s (36 k-points) and 8 s (150 k-points) on 4 vCPUs (AMD EPYC).", "Our DFT code, r²SCAN single point with band energies, 2 runs (6 atoms, 36 k-points): 8 s (bands at 12 k-points) and 12 s (bands at 46 k-points) on 4 vCPUs (AMD EPYC).", "Our DFT code, HSE06 single point with band energies (6 atoms, 75 k-points, bands at 2 k-points): 43 s on 16 vCPUs (Intel Xeon).", "Our DFT code, r²SCAN single point with band energies (6 atoms, 72 k-points, bands at 4 k-points): 13 s on 4 vCPUs (Intel Xeon).", "Our DFT code, r²SCAN DFPT Γ-point phonons, permittivity and Born charges with their ground state (6 atoms, 64 k-points, further k-points of its own for the field's response): 15 s on 16 vCPUs (AMD EPYC).", "pydefect, finite-size charge corrections, 28 runs: 2 to 3 s each on 4 vCPUs, summing to 70 s.", "Its runs, timed or not, include those on the perfect crystal, and any on an element, but not those behind its hull of competing phases."]}}